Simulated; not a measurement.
{"formula": "TlCu2TaS4", "space_group": "Ama2", "property": "electronic permittivity and Born charges", "method": {"name": "HSE06 perturbation theory, with the ions held, on the structure from r²SCAN", "program": "dft", "known_error": "In our tests of HSE06 on 19 crystals without moments, the electronic permittivity was typically 2% from the measured one, and at worst 35% too low."}, "notes": ["Those differ slightly, which adds to the error of any difference between the runs, and can by itself fail a check.", "The indices and the reflectance, at normal incidence, hold well below the gap and above the vibrations, and the polarisability is by Clausius and Mossotti's relation. A single permittivity is a mean over directions, and the single index and the reflectance follow from the mean electronic permittivity. The principal indices are listed lowest first, and the birefringence is their spread.", "Tensors have x along a and y in the plane of a and b, and a Born tensor is that of the atom at its site's listed position, with a row for each direction of the field. An element's sites are numbered in the structure's order.", "The structure's stability wasn't tested in HSE06.", "The values leave out spin–orbit coupling.", "The remaining notes are on the crystal's structure and ground state.", "r²SCAN puts Cu's and Ag's filled d levels too high, so such a compound's gap is typically 0.6 to 1.1 eV too narrow, and can close.", "With spin–orbit coupling a gap in r²SCAN is usually too narrow, so it needn't be nearer the real one than the gap without."], "caution": "Some of these results are doubtful; see the notes after them.", "structure": {"cell": {"a": 7.418, "b": 18.394, "c": 5.521}, "sites": [["Tl", "4b", 0.25, 0.1815, 0], ["Cu", "4a", 0, 0, 0.2265], ["Cu", "4b", 0.25, 0.394, 0.2084], ["Ta", "4b", 0.25, 0.3885, 0.7079], ["S", "4b", 0.25, 0.2909, 0.4539], ["S", "4b", 0.25, 0.493, 0.4715], ["S", "8c", 0, 0.106, 0.4525]], "relaxed_in": "r²SCAN", "starting_structure": "a measured one from the Crystallography Open Database"}, "values": {"electronic_permittivity": 5.52, "refractive_index": 2.35, "principal_refractive_indices": [2.311, 2.312, 2.425], "birefringence": 0.113, "reflectance_below_the_gap": 0.162, "electronic_polarisability_Å3_per_formula_unit": 27.0, "electronic_permittivity_tensor": [[5.35, 0, 0], [0, 5.34, 0], [0, 0, 5.88]], "born_charges_e": [{"site": "Tl", "mean": 2.1, "tensor": [[2.13, 0, 0], [0, 2.14, -0.03], [0, -0.02, 2.03]]}, {"site": "Cu1", "mean": 0.25, "tensor": [[0.19, 0.19, 0], [0.2, 0.11, 0], [0, 0, 0.44]]}, {"site": "Cu2", "mean": 0.32, "tensor": [[0.48, 0, 0], [0, 0.44, -0.06], [0, -0.07, 0.04]]}, {"site": "Ta", "mean": 2.4, "tensor": [[2.16, 0, 0], [0, 2.09, 0.39], [0, 0.61, 2.95]]}, {"site": "S1", "mean": -1.71, "tensor": [[-0.8, 0, 0], [0, -2.35, -0.92], [0, -1.21, -1.99]]}, {"site": "S2", "mean": -0.95, "tensor": [[-0.43, 0, 0], [0, -1.57, 0.63], [0, 0.55, -0.84]]}, {"site": "S3", "mean": -1.2, "tensor": [[-1.86, -0.04, -0.47], [-0.03, -0.43, -0.02], [-0.76, -0.16, -1.32]]}]}, "ground_state": {"method": "r²SCAN", "program": "dft", "energy_above_hull_meV_per_atom": 0, "magnetic_order": "none"}, "notes_on_the_results": {"notes": ["The field's k-mesh was a little too coarse. So HSE06's response is corrected by two thirds of the change that r²SCAN shows from that mesh to a converged one, since HSE06's electronic permittivity changed by about that share in our tests. Uncorrected, the mean electronic permittivity is 5.44."]}, "run_times": {"this_property": ["HSE06 single point (16 atoms, 20 k-points): 27 s on 16 vCPUs (AMD EPYC).", "HSE06 DFPT permittivity and Born charges with their ground state (16 atoms, 20 k-points): 17 min on 32 vCPUs (AMD EPYC).", "r²SCAN DFPT permittivity and Born charges with their ground state (16 atoms, 20 k-points): 2.2 min on 16 vCPUs (AMD EPYC).", "r²SCAN DFPT permittivity and Born charges with their ground state (16 atoms, 48 k-points, further k-points of its own for the field's response): 61 s on 4 vCPUs (Intel Xeon 6975P-C).", "Together these used 10 vCPU-hours."]}}